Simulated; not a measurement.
{"formula": "Co2RhIr", "space_group": "I-4m2", "property": "magnetic ground state among collinear orders", "method": {"name": "r²SCAN", "program": "dft", "known_error": "On metals of V to Ni other than oxides and halides in our tests, it told rightly whether a magnet has a net moment or is an antiferromagnet in 82 of 96, made strong magnets' net moments 14% too large on average, and gave moments to 13 of 22 that have no magnetic order. Its competing phases and elements may have used any of our builds. Put on one zero, their energies agreed within 0.13 meV per atom in nine of ten, but about one magnetic run in fifty ended in another state."}, "notes": ["The moments are spins alone, and a site's is that within a sphere whose radius is about 0.4 of its atom's shortest bond.", "A label such as Co1 counts that element's sites, in the structure's order.", "The values with spin–orbit coupling rest on a further run, with no atom moved and the spins started along c. All the others leave it out.", "Moments that are too large can reverse the polarisation's sign, as they do in iron.", "r²SCAN puts the magnetic metals Cr, Fe and Co too low in energy beside many of their compounds, so one that has been made can seem unstable, most of all where that element is among its competing phases.", "In our tests r²SCAN made most magnetic metals' net moments too large, a few by over half. A weak moment can be several times too large, and even a large one may not be real."], "caution": "Some of these results are doubtful; see the notes after them.", "structure": {"cell": {"a": 3.693, "c": 7.384}, "sites": [["Co", "2a", 0, 0, 0], ["Co", "2c", 0, 0.5, 0.25], ["Rh", "2b", 0, 0, 0.5], ["Ir", "2d", 0, 0.5, 0.75]], "relaxed_in": "r²SCAN", "starting_structure": "a calculated one from the Alexandria database"}, "values": {"magnetic_order": "ferromagnetic", "kind_of_order_is_decided_in_this_method": true, "net_moment_μB_per_formula_unit": 4.25, "magnetisation_T": 0.98, "site_moments_μB": {"Co1": 2.0, "Co2": 1.95, "Rh": 0.17, "Ir": 0.39}, "spin_polarisation_at_fermi_level_percent": -3, "with_spin_orbit": {"sizes_of_spin_moments_μB": {"Co": 1.96, "Rh": 0.17, "Ir": 0.37}, "net_spin_moment_μB_per_formula_unit": 4.2}, "without_it_on_the_same_k_points": {"sizes_of_spin_moments_μB": {"Co": 1.97, "Rh": 0.16, "Ir": 0.38}, "net_spin_moment_μB_per_formula_unit": 4.23}, "list_of_orders": [{"order": "parallel spins", "energy_meV_per_magnetic_atom": 0}, {"order": "spins opposed in 1/4 of the Co1–Co2 pairs at 2.61 Å, half of the Co1–Co1 pairs at 4.52 Å and 1/4 of the Co1–Co2 pairs at 5.84 Å", "energy_meV_per_magnetic_atom": 41}, {"order": "spins opposed in 1/4 of the Co1–Co2 pairs at 2.61 Å, half of the Co1–Co1 pairs at 4.52 Å and half of the Co1–Co2 pairs at 5.84 Å", "energy_meV_per_magnetic_atom": 41}, {"order": "spins opposed in all of the Co1–Co2 pairs at 2.61 Å, none of the Co1–Co1 pairs at 4.52 Å and all of the Co1–Co2 pairs at 5.84 Å", "energy_meV_per_magnetic_atom": 214}]}, "ground_state": {"method": "r²SCAN", "program": "dft", "energy_above_hull_meV_per_atom": 81}, "notes_on_the_results": {"notes": ["By their coarse meshes of k-points, the list's energies can be several meV off.", "The polarisation is averaged over about 0.1 eV, and is negative since it favours the minority spin.", "Another structure of this formula, one built by analogy with a form of Mn₂RhIr, in space group Fm-3m, lies 26 meV per atom below the crystal.", "This is the lowest state found from 12 collinear starts. The list's distances and energies, per Co, are from rougher runs with fewer k-points, on the structure relaxed from parallel spins. With the two compared states relaxed and with the full k-points, the best other state (spins opposed in 1/4 of the Co1–Co2 pairs at 2.61 Å, half of Co1–Co1 at 4.52 Å and half of Co1–Co2 at 5.84 Å) lies 31 meV per Co higher. The list leaves out further states, from +80 up."]}}